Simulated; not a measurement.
{"formula": "Mn4AuS8", "space_group": "F-43m", "property": "optical response and colour of a metal", "method": {"name": "r²SCAN", "program": "dft", "known_error": "In our tests on 21 metals, its reflectance near 633 nm missed the measured one by 4 percentage points in the median, but by 19 to 28 in copper, TiN and AuAl₂, and in an earlier test by 38 in VN."}, "notes": ["The spectrum is that of independent particles, without local fields or spin–orbit coupling. The free electrons' damping isn't calculated, but taken as 0.1 eV. The transitions between bands are smeared by 0.1 eV, and their lifetimes, which would smooth peaks and dips, are left out.", "A reflectance is a flat surface's at normal incidence, and the colour is that of its mirror reflection in daylight. They and ε are means over polarisations. The film is free-standing and has that mean ε, and the sunlight is AM1.5G. The sphere is far smaller than the wavelength, and a value for a range is a mean over photon energy. The dip is the lowest clear local minimum from 390 to 750 nm, and its place is only rough.", "These are the figures of the magnetic order that is given, and can change much with that order. The plasma energy and colour can be far off if the moments are false.", "The lowest plasmon is taken as the first energy at which ε₁ rises through zero with an ε₂ under 2, or under 5 if that zero is sharp. The strongest peak of energy loss can lie far higher. Over 8 eV ε₁ often grazes zero, so the plasmon can be many eV wide, and another zero could have counted. Its energy hasn't been tested against measurement.", "The remaining notes are on the crystal's structure and ground state.", "Without a U, r²SCAN can turn an insulating sulfide or selenide with moments into a metal, as r²SCAN did GaV₄S₈ in our tests, though most such metals had no gap in HSE06 either.", "r²SCAN can give a metal moments that are too large, or that the real one lacks, and can choose the wrong order."], "structure": {"cell": {"a": 9.948}, "sites": [["Au", "4a", 0, 0, 0], ["Mn", "16e", 0.3794, 0.3794, 0.3794], ["S", "16e", 0.1387, 0.1387, 0.1387], ["S", "16e", 0.6169, 0.6169, 0.6169]], "relaxed_in": "r²SCAN", "starting_structure": "a guess, made by putting other elements into a known structure and scaling its cell"}, "values": {"unscreened_plasma_energy_of_free_electrons_eV": 1.93, "lowest_plasmon_eV": 20.32, "interband_onset_eV": null, "reflectance_percent": {"450 nm": 38, "550 nm": 36, "633 nm": 37, "650 nm": 38}, "permittivity_at_633_nm": {"ε1": 5.3, "ε2": 11}, "dip_in_reflectance": {"wavelength_nm": 540, "reflectance_percent": 36}, "interband_ε2": {"0.5 eV": 7.0, "0.75 eV": 16, "1 eV": 15, "1.25 eV": 15, "1.5 eV": 14, "2 eV": 11, "3 eV": 12, "5 eV": 6.3}, "colour_CIELAB": {"L*": 67, "a*": 2, "b*": -2, "C*": 3}, "sunlight_absorbed_by_an_opaque_piece_percent": 59, "daylight_through_a_10_nm_film_percent": 40, "absorption_of_a_small_sphere_in_water_um2_per_um3": {"400 to 700 nm": 15, "700 to 1350 nm": 6.3}, "mean_interband_ε2_from_800_to_2500_nm": 14}, "ground_state": {"method": "r²SCAN", "program": "dft", "energy_above_hull_meV_per_atom": 43, "magnetic_order": "ferromagnetic"}, "notes_on_the_results": {"notes": ["The mean ε₁ first rises through zero at 0.47 eV, but with an ε₂ of 11 that is too damped to count as a plasmon. The lowest zero that is sharp, or has little loss, is the plasmon at 20.32 eV.", "Up to 8 eV, the mean ε₂ of the transitions between bands has local peaks of 18 at 0.9 eV, 12 at 3.0 eV and 6.8 at 4.8 eV. It is already over 1 at 0.3 eV, the lowest energy that is looked at, so no onset is given. A clear window, in which it stays under 1 just above the plasmon, is looked for only where the plasmon lies under 5 eV.", "Between 0.5 and 5 eV, a small sphere of it in water absorbs with its most prominent peak at 4.16 eV, where its cross-section for each volume is 52 μm² per μm³ and ε is 0.52 + 5.6i. By 5 eV that cross-section has risen further, to 64. The sphere's plasmon needs ε₁ near −3.5 and a small ε₂."]}, "run_times": {"this_property": ["r²SCAN single point with independent-particle optics (13 atoms, 8×8×8 k-mesh, 164 bands, k·p interpolation between the k-points, spin-polarised): 55 s on 16 vCPUs (AMD EPYC)."]}}